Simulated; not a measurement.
{"film": "amorphous In–Ga–Zn oxide (In:Ga:Zn = 1:4:1)", "defect": "one H in an oxygen vacancy", "method": "Plane-wave PAW DFT in VASP 6.6.1, with the potentials In_d, Ga_d_GW, Zn, O and H, at 450 eV, in a periodic amorphous cell of about 72 metal atoms, made self-consistent at the one k-point (¼, ¼, ¼). Each run begins with a rough one in PBEsol, which in a charged cell gives a BRMIX warning, as it starts from neutral atoms. Every run is a single point at a structure that r²SCAN relaxed in our DFT code, in a cell that a learned potential had quenched. A defect's structure is a minimum from a search about one site. It needn't be the lowest there, nor its charge the stable one. The cell has one defect for about 100 O, and a uniform background cancels any charge. Its O are matched to the perfect film's by the least movement, which also names any vacant site, and a distance from the defect is from the nearest of that site and its H. r²SCAN and LAK are meta-GGAs, and HSE06 is a screened hybrid. A shift is a core electron's binding energy, as XPS sees it, less its element's mean in the perfect cell. An initial-state shift has no hole, and is that of the depth of r²SCAN's 1s level, for the metals too. A shift with the hole comes from the cost in total energy of taking an electron from one atom's O 1s, In 3d, Ga 2p or Zn 2p shell and out of the cell, while the valence electrons relax, without spin, and the atoms and the other core electrons are held. That cost less the 1s level's depth is set against its mean over eight O, or two atoms of that metal, drawn at random from the perfect cell, and the difference is added to the initial-state shift. A defect's cell is aligned with the perfect one on the levels of the half of the atoms that lie furthest from the defect. The atoms described are any hydroxyl's O, the nearest metal to any H on metal and, where electrons are trapped, the nearby metal or pair of metals whose spheres gain most s electrons in r²SCAN. Beside an H, those must also match the metals that hold the electrons in our DFT code. If that leaves no O or no metal, the most changed one is added, which is that within 4 Å whose 1s level the defect moves most, up or down. In, Ga and Zn count as bonded to O within 2.65, 2.35 and 2.5 Å, and to H within 2.45, 2.2 and 2.25, and H to O within 1.3.", "film's_making": "The film is modelled by 8 cubic, periodic and stoichiometric cells of 174 atoms, with no surface and no hydrogen of their own. A learned potential cooled each from a melt, at 10 K/ps from 1,900 to 700 K, at no pressure. r²SCAN relaxed the cells to zero pressure, though a cube keeps a shear stress of about 1 GPa, and aged them: it put a vacancy (neutral, and +2) or a proton at each O, or a hydride beside each metal atom, relaxed, undid that and relaxed again, and kept any form that was over 0.04 eV lower with no O–O or metal–metal bond. A wider search can still find lower ones. A sputtered or ALD film isn't made so, and its structure may differ.", "known_errors": "An initial-state shift can have the wrong sign beside a defect: in our first 450 or so defects, r²SCAN's hole added 0.4 to 1.0 eV at a hydroxyl, and took 0.3 to 1.0 eV from a metal with trapped electrons, 0.2 ± 0.1 from a hydride's metal and 0.1 ± 0.2 from an O beside a vacancy. Beside a charged defect that was alone, with no free carriers, the shifts would be roughly 0.2 eV higher for each positive charge and lower for each negative one, which can be 100% of them, and that isn't added. The few drawn atoms leave the zero of the shifts with a hole unsure by about 0.04 eV, or 8% of a shift of 0.5 eV. In five defects' cells, a cutoff of 600 eV or four k-points moved r²SCAN's shifts by at most 0.01 eV, or 2% of their mean size. Between gases, such shifts were within about 5% of those of PySCF with all electrons, though each metal had only two or three gases. No larger cell was tried, and no second code has repeated a film.", "lab_check": "Against hydroxyls' measured O 1s shifts in eight crystalline hydroxides and oxyhydroxides, r²SCAN's were 14% (0.16 eV) off on average, mostly too small, which passes our bar of 25%. LAK's and HSE06's were 12% off. In amorphous InGaZnO₄, ZnGa₂O₄ and ZnAl₂O₄, seven separations of O 1s from a metal's line, less the same in that metal's own oxide, were 92% (0.23 eV) off in r²SCAN, which misses that bar, though the sources themselves scatter by 0.1 to 0.3 eV. The shifts of metal–metal bonds in GaSe and InSe had the right sign and were 33% too small, but are too few for a test. No shift at a vacancy or a hydride was checked.", "series": "XPS shifts: single H atoms in oxygen vacancies in amorphous In–Ga–Zn oxide (In:Ga:Zn = 1:4:1)", "cell": {"name": "cell 4, site 112", "atoms_with_no_defect": "In12 Ga48 Zn12 O102", "side_Å": 12.87, "film's_density_g/cm³": 5.53}, "charge": "+1", "hydrogen_is": "H on metal", "metals_about_the_vacant_site_in_the_perfect_film": "Ga2Zn", "atoms_within_4_Å_of_the_defect_or_described_below,_by_their_numbers_in_this_cell,_xyz_in_Å": "the vacant site: 0.03 -0.06 -0.05; H 173: 0.00 0.00 0.00; Zn 69: -0.81 -1.35 -0.38; Ga 53: 0.65 1.55 0.16; O 134: 0.17 1.90 -1.71; O 100: 0.28 1.35 2.16; O 153: 2.51 1.26 0.33; O 91: -0.90 -1.50 2.27; O 144: 2.20 -1.23 1.51; O 126: 0.13 -2.99 0.29; Ga 36: -1.09 0.29 2.77; O 113: -2.74 -1.34 -0.55; Ga 51: 0.82 -2.32 1.94; O 106: -0.82 -2.32 -2.16; Ga 54: 3.32 -0.46 0.32; O 85: 0.15 3.37 0.39; O 160: -2.73 0.55 1.97; Ga 27: -3.62 -0.72 0.90; Ga 50: 0.59 -3.49 -1.80; Ga 31: -0.33 3.64 -1.42; Zn 68: 0.52 1.57 -3.63", "atoms": [{"line": "O 1s of atom 134", "is": "the most changed O within 4 Å", "neighbours_(and_how_many_O_each_metal_has)": "Ga at 1.83 Å (4 O), Ga at 1.96 Å (4 O), Zn at 1.98 Å (4 O)", "from_the_defect_Å": 2.56, "in_the_perfect_film": "Ga at 1.87 Å (4 O), Zn at 2.02 Å (4 O), Ga at 2.15 Å (5 O), Zn at 2.20 Å (4 O)", "moved_from_there_Å": 1.18, "initial-state_shift_in_r²SCAN_eV": -0.4, "of_which_the_change_from_the_perfect_film_eV": -0.77, "shift_with_the_hole_eV": {"r²SCAN": -0.44, "LAK": -0.44, "HSE06": -0.45}}, {"line": "Zn 2p of atom 69", "is": "the nearest metal to an H on metal", "neighbours": "O at 1.94, 2.01 and 2.03 Å; H at 1.62 Å; nearest metal Ga at 2.92 Å", "from_the_defect_Å": 1.57, "in_the_perfect_film": "O at 1.94, 1.98, 2.02 and 2.17 Å; nearest metal In at 3.19 Å", "moved_from_there_Å": 1.74, "initial-state_shift_in_r²SCAN_eV": 0.5, "of_which_the_change_from_the_perfect_film_eV": 0.26, "shift_with_the_hole_eV": {"r²SCAN": 0.21, "LAK": 0.2, "HSE06": 0.22}}], "other_atoms_within_4_Å": {"columns": "the atom (and its neighbours), its distance from the defect in Å, its initial-state shift in r²SCAN, and the change in that from the perfect film, in eV", "rows": ["Ga 53 (4 O and 1 H, was 4 O) 1.68 0.39 -0.02", "O 100 (Ga3) 2.56 0.38 -0.44", "O 153 (Ga3) 2.83 0.36 -0.21", "O 91 (Ga3) 2.86 0.59 -0.08", "O 144 (Ga3) 2.91 -0.31 -0.43", "O 126 (InGa2Zn, was InGa2) 2.96 -0.45 -0.17", "Ga 36 (4 O) 2.99 0.24 -0.20", "O 113 (InGaZn) 3.09 -0.14 -0.05", "Ga 51 (5 O, was 4 O) 3.12 0.04 0.04", "O 106 (In2GaZn) 3.21 0.18 0.07", "Ga 54 (4 O) 3.33 -0.37 -0.17", "O 85 (InGa2) 3.40 -0.10 -0.71", "O 160 (Ga3) 3.41 0.72 -0.17", "Ga 27 (4 O) 3.80 0.36 -0.10", "Ga 50 (5 O) 3.89 -0.30 -0.09", "Ga 31 (4 O) 3.92 -0.08 -0.43", "Zn 68 (4 O) 3.97 -0.31 -0.45"]}, "initial-state_shifts_in_r²SCAN_of_the_cell's_101_O": {"mean_change_from_the_perfect_film_of_the_10_within_4_Å_eV": -0.3, "greatest_eV": {"here": 0.81, "at_the_same_sites_in_the_perfect_film": 0.89}, "number_over_+0.8_eV": {"here": 1, "at_the_same_sites_in_the_perfect_film": 3}}, "rough_addition_to_the_shifts_beside_the_defect_if_it_were_alone,_with_no_background_or_free_carriers,_as_a_point_charge_in_the_film's_calculated_static_permittivity_eV": 0.22, "mean_seconds_for_one_hole_on_16_vCPUs,_with_the_last_two_starting_from_r²SCAN's_orbitals": {"the start in PBEsol": 284, "r²SCAN": 452, "LAK": 469, "HSE06": 2968}, "run_times": ["r²SCAN ground state, with core levels and field gradients, in VASP, 2 runs (174 atoms): 909 to 962 s each on 16 vCPUs (AMD EPYC, Intel Xeon).", "single points with a core hole in r²SCAN, then LAK, then HSE06, in VASP, 2 runs (174 atoms): 4,155 to 4,192 s each on 16 vCPUs (AMD EPYC).", "LAK ground state, with core levels and field gradients, in VASP (174 atoms): 1,076 s on 16 vCPUs (AMD EPYC).", "HSE06 ground state, with core levels and field gradients, in VASP (174 atoms): 4,224 s on 16 vCPUs (AMD EPYC)."]}